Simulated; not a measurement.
{"formula": "Pr2Ni2In", "space_group": "P4/mbm", "property": "Bader charges", "method": {"name": "r²SCAN, with Bader's analysis of the density", "program": "our DFT code", "known_error": "In our tests on ten compounds of lanthanides with 4f in the core, our DFT code's charge on the lanthanide was 0.03 to 0.08 e higher than VASP's, and no other element's differed by more."}, "notes": ["A Bader charge is not an oxidation state: in a salt it's usually smaller, and in an alloy it also counts how the atoms share the space.", "Our own script averages the atoms' charges, and gives any maximum of the density on a bond between two like atoms of a non-metal or metalloid to those atoms.", "Electrons between the atoms, as in an electride, count as an atom's unless the density has a maximum there.", "The remaining notes are on the crystal's structure and ground state.", "A real form can lie above another if it is made at high pressure or temperature. DFT can also misrank two forms, as r²SCAN puts rutile above anatase, and hcp Co above bcc.", "Pr is calculated as trivalent, with its 4f electrons held in the core, so their moment and levels are left out. Its PAW file is pslibrary's, regenerated with an added f projector that was set by agreement with VASP."], "structure": {"cell": {"a": 7.55, "c": 3.859}, "sites": [["Pr", "4g", 0.179, 0.679, 0], ["Ni", "4h", 0.3852, 0.8852, 0.5], ["In", "2b", 0, 0, 0.5]], "relaxed_in": "r²SCAN", "starting_structure": "a calculated one from the Materials Project"}, "values": {"mean_charges_e": {"Pr": 1.3, "Ni": -0.97, "In": -0.67}, "mean_basin_volumes_Å3": {"Pr": 21.3, "Ni": 19.7, "In": 28.1}}, "ground_state": {"method": "r²SCAN", "program": "our DFT code", "energy_above_hull_meV_per_atom": 25, "magnetic_order_without_4f_moments": "none"}, "notes_on_the_results": {"notes": ["The remaining notes are on the crystal's structure and ground state.", "The crystal lies 25 meV per atom above another structure of this formula, one built by analogy with a form of Sm₂Ni₂In, in space group Cmmm."]}, "run_times": {"this_property": ["Our DFT code, r²SCAN single point with Bader charges (10 atoms, 400 k-points): 44 s on 4 vCPUs (AMD EPYC)."]}}